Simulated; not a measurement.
{"formula": "Na11Zn2O8", "space_group": "Pmm2", "property": "orbital make-up of the electronic states", "method": {"name": "r²SCAN, with Löwdin's projections of the states", "program": "our DFT code", "known_error": "In our tests on 61 crystals, our DFT code and VASP agreed within 0.05 eV on a centre and 1 point on a share nine times in ten, but another choice of orbitals often changes a share by 10 to 60% of itself, and typically moves a centre by 0.1 eV, or by 0.3 for an early metal's d and 0.7 for a metal's p."}, "notes": ["Our DFT code projects the states on free atoms' orbitals, made orthogonal by Löwdin's method, and our own script averages over energy, so counts and shares are approximate.", "A shell's centre is the mean energy of the middle 80% of its filled states, over all its element's atoms, and its marks are the means around their 10% and 90% points. Its count includes its share of the bonds, so a formally empty shell has one too.", "What a shell has below the lowest energy that is counted, as in the 2s bands of N, O and F, is left out, so its count can be short.", "In our tests against measurement (in arXiv:1505.05245 and arXiv:2007.11150), r²SCAN put the d states of Zn and Cd 1.6 to 3.2 eV too high.", "Energies are from the Fermi level, and states are counted down to −12 eV, or −17 for Zn 3d. A shell may have gaps between its marks, so its centre is a mean and needn't be a level. Weight in a distant band can pull a mark far out, and the centre too.", "Densities of states are of both spins, and are converged to about 5%, except beside narrow peaks and in dips. Those at the Fermi level are averaged over about 0.1 eV, so beside a steep edge they take in its tail.", "The rest of the states lies in shells that aren't named, such as most elements' outer s, or in no orbital, as between the atoms. Most metals' empty p shells aren't projected on, so their neighbours' counts and shares take in part of that weight.", "The remaining notes are on the crystal's structure and ground state.", "Without a U, r²SCAN can turn an insulating oxide or halide with moments into a metal.", "r²SCAN can give a metal moments that are too large, or that the real one lacks, and can choose the wrong order."], "caution": "The crystal's structure or ground state is in some doubt; see the notes after the results.", "structure": {"cell": {"a": 7.303, "b": 7.359, "c": 5.379}, "sites": [["Na", "1a", 0, 0, 0], ["Na", "1a", 0, 0, 0.4926], ["Na", "1d", 0.5, 0.5, 0.6741], ["Na", "4i", 0.2389, 0.3001, 0.0887], ["Na", "4i", 0.2888, 0.2098, 0.5785], ["Zn", "1b", 0, 0.5, 0.5939], ["Zn", "1c", 0.5, 0, 0.0695], ["O", "2e", 0.2564, 0, 0.2613], ["O", "2f", 0.2357, 0.5, 0.428], ["O", "2g", 0, 0.2582, 0.7683], ["O", "2h", 0.5, 0.2308, 0.8794]], "relaxed_in": "r²SCAN", "starting_structure": "a calculated one from the Open Quantum Materials Database"}, "values": {"filled_shells": {"Zn 3d": {"electrons_per_atom": 9.9, "centre_eV": -4.67, "lower_mark_eV": -5.2, "upper_mark_eV": -2.7}, "O 2p": {"electrons_per_atom": 5.3, "centre_eV": -1.22, "lower_mark_eV": -3.1, "upper_mark_eV": -0.3}}, "states_at_the_fermi_level_per_eV_per_atom": 0.34, "mean_states_per_eV_per_atom_in_ranges_from_the_fermi_level": {"−1.5 to 0 eV": 0.98, "−0.3 to 0 eV": 0.65, "0 to 0.3 eV": 0.17, "0 to 1.5 eV": 0.033}, "shares_at_the_fermi_level_percent": {"O 2p": 85, "Zn 3d": 11, "the rest": 4}, "states_at_the_fermi_level_per_eV_per_atom_of_its_element": {"Zn 3d": 0.4, "O 2p": 0.75}}, "ground_state": {"method": "r²SCAN", "program": "our DFT code", "energy_above_hull_meV_per_atom": 61, "magnetic_order": "ferromagnetic"}, "notes_on_the_results": {"notes": ["Within 1.5 eV of the Fermi level the density of states, per eV and atom and averaged over about 0.1 eV, is highest (1.54) at −0.65 eV. It stays above half of that from −1.23 to −0.23 eV. Within 1.5 eV of the Fermi level it is lowest (0.000) at +1.25 eV.", "The remaining notes are on the crystal's structure and ground state.", "The ground state's Fermi level lies about 0.1 eV below a gap of about 2.1 eV, with 1 hole between them for every 21 atoms. A functional without exact exchange, or a high symmetry, can spread out a carrier that the real crystal traps."]}, "run_times": {"this_property": ["Our DFT code, r²SCAN single point with density of states (21 atoms, 175 k-points, 972-point k-mesh for the density of states, spin-polarised): 4.0 min on 16 vCPUs (Intel Xeon)."]}}